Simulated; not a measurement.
{"formula": "Cu2WSe4", "space_group": "P-42m", "property": "one free layer's structure and bands, and the energy to peel it off the crystal", "method": {"name": "r²SCAN+rVV10, with HSE06 for the gap that is marked so", "program": "dft", "known_error": "In our tests its exfoliation energies lay within the wide scatter of measurements for three crystals and 35% under the one measurement for a fourth, the gaps of 11 monolayers were on average a fifth narrower than tunnelling spectra give on a substrate (which itself narrows them), and the ionisation energies of three dichalcogenides were within 0.15 eV of the usual values on a substrate, so that with the narrow gaps their affinities came out 0.4 to 0.6 eV too large, while wide-gap BN's ionisation energy was 1.5 eV too small. Those tests were all without HSE06."}, "notes": ["The layer's other figures leave out spin–orbit coupling.", "The shortest contact between the crystal's layers is Se–Se.", "The layer was relaxed with about 14 Å of vacuum between its images, keeping its symmetry, and wasn't tested for distortions or unstable vibrations. Its cell is converged to about 0.3% by its stress, with any steps made between relaxations in fixed cells.", "The space group and the ground state are the bulk crystal's, as are the sizes of the errors in the later notes, though their warnings about the method hold for the layer too.", "The remaining notes are on the crystal's structure and ground state.", "r²SCAN+rVV10 puts Cu's and Ag's filled d levels too high, so such a compound's gap is typically 0.6 to 1.1 eV too narrow, and can close."], "caution": "Some of these results are doubtful; see the notes after them.", "values": {"exfoliation_energy_meV_per_Å2": 18.5, "exfoliation_energy_meV_per_atom": 80, "exfoliation_energy_from_a_better_stacking_meV_per_Å2": 20.3, "layer_band_gap_eV": 1.45, "layer_gap_is_direct": false, "layer_least_direct_gap_eV": 1.79, "layer_valence_top_at": "M", "layer_conduction_bottom_at": "Γ", "layer_band_gap_hse06_eV": 2.05, "layer_band_gap_with_spin_orbit_eV": 1.44, "layer_ionisation_energy_eV": 5.4, "layer_electron_affinity_eV": 3.95, "layer_magnetic_order": "none", "layer_thickness_between_outermost_nuclei_Å": 2.82, "layer_strain_when_freed_percent": 0.0, "layer_spacing_in_the_crystal_Å": 5.51, "shortest_contact_between_layers_Å": 3.8}, "structure": {"free_layer": {"layer_group_in_its_standard_setting": "p-42m", "cell": {"a": 5.511, "b": 5.511, "gamma": 90.0}, "columns": ["element", "x", "y", "height_Å"], "atoms": [["Cu", 0.0, 0.5, 0.0], ["Cu", 0.5, 0.0, 0.0], ["W", 0.0, 0.0, 0.0], ["Se", 0.2434, 0.7566, -1.408], ["Se", 0.7566, 0.2434, -1.408], ["Se", 0.2434, 0.2434, 1.408], ["Se", 0.7566, 0.7566, 1.408]], "relaxed_in": "r²SCAN+rVV10"}, "bulk_crystal": {"cell": {"a": 5.511, "c": 5.514}, "sites": [["Cu", "2e", 0.5, 0, 0], ["W", "1a", 0, 0, 0], ["Se", "4n", 0.2433, 0.2433, 0.2559]], "relaxed_in": "r²SCAN+rVV10", "starting_structure": "a calculated one from the Alexandria database"}}, "ground_state": {"method": "r²SCAN+rVV10", "program": "dft", "energy_above_hull_meV_per_atom": 14, "magnetic_order": "none"}, "notes_on_the_results": {"notes": ["By an estimate from runs of rigid layers, the crystal would gain 1.8 meV/Å² by sliding its layers to another stacking.", "Where the edges lie is less sure than the gap, since other valleys may come close.", "In HSE06, by the DFT code, at the same positions and without spin–orbit coupling, the layer's gap is 2.05 eV, indirect by 0.40 eV. The crystal's gap in HSE06 is 1.65 eV.", "In the DFT code's r²SCAN+rVV10, the layer's gap is 1.44 eV with spin–orbit coupling and 1.45 eV without.", "The remaining notes are on the crystal's structure and ground state.", "Another structure of this formula, one from the Materials Project in space group I-42m, lies 8 meV per atom below the crystal."]}, "run_times": {"this_property": ["r²SCAN+rVV10 single point, 8 runs (7 atoms): from 10 s to 16 s (both of those: 16 k-points, cell with vacuum) on 4 vCPUs (AMD EPYC), summing to 1.7 min.", "r²SCAN+rVV10 relaxation in a fixed cell, 2 runs (7 atoms, 16 k-points, cell with vacuum): 13 s (4 steps) and 14 s (3 steps) on 4 vCPUs (AMD EPYC).", "r²SCAN+rVV10 single point with band energies, 4 runs (7 atoms, 16 k-points, cell with vacuum): from 15 s (bands at 9 k-points) to 24 s (bands at 24 k-points) on 4 vCPUs (AMD EPYC), summing to 79 s.", "HSE06 single point with band energies (7 atoms, 36 k-points, bands at 2 k-points): 38 s on 32 vCPUs (AMD EPYC).", "HSE06 single point with band energies (7 atoms, 5×5×5 k-mesh, bands at 7 k-points): 33 s on 16 vCPUs (AMD EPYC).", "r²SCAN+rVV10+SOC single point with band energies (7 atoms, 16 k-points, bands at 10 k-points, cell with vacuum): 16 s on 16 vCPUs (AMD EPYC).", "Together these used 47 vCPU-minutes."]}}